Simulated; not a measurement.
{"formula": "NbNi4Ru", "space_group": "F-43m", "property": "plasma frequency and Fermi velocity", "method": {"name": "r²SCAN", "program": "The DFT code and BoltzTraP2 26.3.1", "known_error": "In our tests on 28 metals, its plasma frequencies missed the measured ones by 13% in the median and were mostly too high, most of all in the magnets Fe and FeSn, at 1.7 and 2.6 times the measured."}, "notes": ["BoltzTraP2 interpolated the bands from 256 irreducible k-points. The sums over the Fermi surface are at 300 K, without spin–orbit coupling. The plasma frequency is Drude's, unscreened. All electrons are taken to have one mean free path λ, which isn't calculated. Correlations that make electrons heavier are left out.", "These are the figures of the magnetic order that is given, and can change much with that order.", "The remaining notes are on the crystal's structure and ground state.", "r²SCAN can give a metal moments that are too large, or that the real one lacks, and can choose the wrong order."], "caution": "The crystal's structure or ground state is in some doubt; see the notes after the results.", "values": {"plasma_frequency_eV": 3.57, "rms_fermi_velocity_1e5_m_per_s": 2.29, "resistivity_times_mean_free_path_1e-16_ohm_m2": 9.97, "spin_polarisation_of_current_percent": 20}, "structure": {"cell": {"a": 6.609}, "sites": [["Nb", "4a", 0, 0, 0], ["Ni", "16e", 0.6242, 0.6242, 0.6242], ["Ru", "4c", 0.25, 0.25, 0.25]], "relaxed_in": "r²SCAN", "starting_structure": "a calculated one from the Alexandria database"}, "ground_state": {"method": "r²SCAN", "program": "dft", "energy_above_hull_meV_per_atom": 27, "magnetic_order": "ferromagnetic"}, "notes_on_the_results": {"notes": ["The mean plasma frequency is 2.77 eV for the majority spin and 2.26 eV for the minority spin, which add in squares. In these sums the two spins have 0.35 and 0.77 states per eV and atom, with root-mean-square velocities of 3.18 and 1.74 × 10⁵ m/s. With one relaxation time, the current's spin polarisation is 20%, in favour of the majority spin.", "The remaining notes are on the crystal's structure and ground state.", "The ground state leaves out spin–orbit coupling, which is strong on Ru, and can change or remove the moments, and with them the order and any gap."]}, "run_times": {"this_property": ["r²SCAN single point with band energies, 2 runs (6 atoms, 12×12×12 k-mesh, spin-polarised): 21 s (bands at 45 k-points) and 23 s (bands at 104 k-points) on 4 vCPUs (AMD EPYC).", "r²SCAN single point with band energies, 3 runs (6 atoms, 12×12×12 k-mesh, spin-polarised): from 16 s (bands at 256 k-points) to 23 s (bands at 320 k-points) on 16 vCPUs (AMD EPYC), summing to 60 s.", "BoltzTraP2, band interpolation and Boltzmann transport, 3 runs (6 atoms, 13 bands): from 9 s (104 irreducible k-points) to 10 s (256 irreducible k-points) on 4 vCPUs (AMD EPYC), summing to 29 s.", "Together these used 21 vCPU-minutes."]}}